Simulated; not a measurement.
{"formula": "MgTe", "space_group": "P6_3mc", "property": "point defect", "of": {"defect": "Nd on Mg's site"}, "method": {"name": "HSE06 supercell at one k-point, with the atoms held where r²SCAN+rVV10 left them after a search in PBEsol, and corrected for its size, with the 4f electrons of Nd held in the core, as many as Nd³⁺ has", "program": "VASP 6.6.1, with our DFT code for the band gap and the permittivities, and pydefect 0.10.1 for the correction", "known_error": "This sort of defect wasn't checked systematically, but donors' levels deeper than 0.1 eV were 0.3 eV from measured ones on average, and anion vacancies' 0.5 eV; any level at which the 4f shell of Nd gains or loses an electron is missing, and so is any charge that needs one."}, "notes": ["Charges from +1 to −3 were calculated, in a supercell of 48 atoms whose images lie 11.8 Å apart. There, at one mean-value k-point, away from Γ, VASP relaxed 18 defect structures with PBEsol, and then, with r²SCAN+rVV10, the best at each charge that the defect held. A relaxation stops, often at its first step in the second functional, once it is predicted to gain under 4 meV more in the first or 8 meV in the second, and that gain is counted. One that runs out of steps may have up to 50 meV left. The size correction (after Kumagai and Oba) uses a static permittivity of 7.1 to 7.5 by axis.", "Only the nearest neighbours are listed, so longer bonds may be left out.", "The remaining notes are on the crystal's structure and ground state.", "The gap in r²SCAN+rVV10 is typically 20 to 30% too narrow, by our tests.", "With spin–orbit coupling a gap in r²SCAN+rVV10 is usually too narrow, so it needn't be nearer the real one than the gap without."], "caution": "Some of these results are doubtful; see the notes after them.", "values": {"host_band_gap_eV": 3.38, "stable_charges": null, "transition_levels": [{"charges": "+1/0", "above_valence_band_eV": null, "below_conduction_band_eV": null}, {"charges": "0/-1", "above_valence_band_eV": null, "below_conduction_band_eV": null}]}, "structure": {"cell": {"a": 4.559, "c": 7.426}, "sites": [["Mg", "2b", "1/3", "2/3", 0], ["Te", "2b", "1/3", "2/3", 0.3762]], "relaxed_in": "r²SCAN+rVV10", "starting_structure": "a measured one from the Crystallography Open Database"}, "ground_state": {"method": "r²SCAN+rVV10", "program": "our DFT code", "energy_above_hull_meV_per_atom": 0, "magnetic_order": "none"}, "notes_on_the_results": {"notes": ["VASP then ran HSE06 on four of the defect's structures and on the perfect cell, with the atoms held. Those are the states that were stable in r²SCAN or might become so, and the hybrid hasn't tested any other charge. The valence-band top is the perfect cell's highest level, moved by r²SCAN's step from its k-point to the true top, and the gap of 3.4 eV is HSE06's by our DFT code. These values leave out spin–orbit coupling, which narrows the ground state's gap by 0.26 eV.", "As the Fermi level rises through the gap, the defect's charge seems to go from +1 to 0, then −1. (+1/0) isn't settled: at a charge of 0, the study in r²SCAN, with self-interaction taken out, traps its electron, and the hybrid binds it less than that study does, and by under 0.6 eV if at all, on a structure from that study. Whatever that state's energy, the charges +1 and −1 cross 3.06 eV above the valence-band top and 0.32 eV below the conduction-band bottom, so the donor level is at least that deep. (0/−1) isn't settled: at a charge of 0, the study in r²SCAN, with self-interaction taken out, traps its electron, and the hybrid binds it less than that study does, and by under 0.6 eV if at all, on a structure from that study. The charge of −1 may not be stable at all, since the state at a charge of 0 may lie lower.", "Counting from the valence-band top, the study from r²SCAN+rVV10's energies, in the same gap, has (+1/0) at 2.44 eV. That study's energy at a charge of 0 isn't plain r²SCAN's, whose self-interaction tends to spread a carrier. The trapped electron's energy is taken from its orbital, as calculated in the same structure without that carrier.", "At a charge of +1, it has 5 Te at 3.05 to 3.61 Å, where Mg had 4 Te at 2.79 Å, and lies 0.7 Å off the site. At a charge of −1, it has 4 Te at 3.05 to 3.25 Å and 2 Mg at 3.46 to 3.49 Å, where Mg had 4 Te at 2.79 Å, and lies 0.6 Å off the site, and 2 Mg atoms have moved 0.8 Å towards the defect's site.", "With self-interaction taken out, the study in r²SCAN traps an electron 0.94 eV from the conduction-band bottom, at a charge of 0. Methods can differ by half an eV or more on such a carrier, even on one structure.", "At a charge of −3 at least one starting structure didn't settle, or rearranged the whole cell, and is left out. The 4f electrons of Nd are held in the core, so any band edge, level or trapping that they would bring is left out.", "These further numbers aren't settled. A state at a charge of 0 isn't counted, since a carrier is bound less than in r²SCAN with its self-interaction taken out. If it is counted, then by HSE06's own states, at +1, 0 and −1, (+1/0) lies 0.57 eV below the conduction-band bottom, and (0/−1) lies 0.07 eV below the conduction-band bottom.", "No starting structure put a second electron into the first one's distortion, so a state with two may lie lower than any here, which would deepen its level or add one.", "HSE06 often makes so wide a gap too narrow, by a few tenths of an eV or, in the widest, by over 2 eV, so levels may lie further from one edge or both than is given, and one just inside the true gap may be missed."]}, "run_times": {"this_property": ["Our DFT code, r²SCAN single point, 2 runs (4 atoms): 2 s (75 k-points) and 3 s (320 k-points) on 4 vCPUs (AMD EPYC).", "Our DFT code, r²SCAN single point with band energies, 3 runs (4 atoms): from 2 s (75 k-points, bands at 3 k-points) to 5 s (75 k-points, bands at 60 k-points) on 4 vCPUs (AMD EPYC), summing to 10 s.", "Our DFT code, HSE06 single point with band energies (4 atoms, 48 k-points, bands at 3 k-points): 14 s on 16 vCPUs (Intel Xeon).", "Our DFT code, r²SCAN DFPT Γ-point phonons, permittivity and Born charges with their ground state (4 atoms, 75 k-points, 600-point k-mesh for the field's response in a reduced basis): 68 s on 4 vCPUs (AMD EPYC).", "pydefect, finite-size charge corrections, 27 runs: 2 to 4 s each on 4 vCPUs, summing to 60 s.", "Its runs, timed or not, include those on the perfect crystal, and the semilocal search for the defect's structures."]}}